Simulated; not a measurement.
{"formula": "Nb4Re", "space_group": "R-3m", "property": "optical response and colour of a metal", "method": {"name": "r²SCAN", "program": "dft", "known_error": "In our tests on 21 metals, its reflectance near 633 nm missed the measured one by 4 percentage points in the median, but by 19 to 28 in copper, TiN and AuAl₂, and in an earlier test by 38 in VN."}, "notes": ["The spectrum is that of independent particles, without local fields or spin–orbit coupling. The free electrons' damping isn't calculated, but taken as 0.1 eV. The transitions between bands are smeared by 0.1 eV, and their lifetimes, which would smooth peaks and dips, are left out.", "A reflectance is a flat surface's at normal incidence, and the colour is that of its mirror reflection in daylight. They and ε are means over polarisations. The film is free-standing and has that mean ε, and the sunlight is AM1.5G. The sphere is far smaller than the wavelength, and a value for a range is a mean over photon energy.", "The lowest plasmon is taken as the first energy at which ε₁ rises through zero with an ε₂ under 2, or under 5 if that zero is sharp. The strongest peak of energy loss can lie far higher. Over 8 eV ε₁ often grazes zero, so the plasmon can be many eV wide, and another zero could have counted. Its energy hasn't been tested against measurement."], "structure": {"cell": {"a": 4.558, "c": 14.307}, "sites": [["Nb", "6c", 0, 0, 0.1962], ["Nb", "6c", 0, 0, 0.3966], ["Re", "3a", 0, 0, 0]], "relaxed_in": "r²SCAN", "starting_structure": "a calculated one from the Alexandria database"}, "values": {"unscreened_plasma_energy_of_free_electrons_eV": 6.27, "least_unscreened_plasma_energy_over_polarisations_eV": 5.81, "polarisation_of_plasmon_and_onset": "across c", "lowest_plasmon_eV": 11.99, "interband_onset_eV": null, "reflectance_percent": {"450 nm": 59, "550 nm": 57, "633 nm": 60, "650 nm": 61}, "permittivity_at_633_nm": {"ε1": -4.0, "ε2": 25}, "interband_ε2": {"0.5 eV": 106, "0.75 eV": 74, "1 eV": 44, "1.25 eV": 31, "1.5 eV": 28, "2 eV": 24, "3 eV": 21, "5 eV": 21}, "plasmonic_quality_−ε1/ε2_at_633_nm": 0.16, "colour_CIELAB": {"L*": 81, "a*": 2, "b*": -1, "C*": 2}, "sunlight_absorbed_by_an_opaque_piece_percent": 33, "daylight_through_a_10_nm_film_percent": 17, "width_of_hyperbolic_range_eV": 0.0, "absorption_of_a_small_sphere_in_water_um2_per_um3": {"400 to 700 nm": 11, "700 to 1350 nm": 3.9}, "mean_interband_ε2_from_800_to_2500_nm": 52}, "ground_state": {"method": "r²SCAN", "program": "dft", "energy_above_hull_meV_per_atom": 0, "magnetic_order": "none"}, "notes_on_the_results": {"notes": ["The free electrons' plasma energy is 6.27 eV (6.5 across c and 5.8 along c). The plasmon is given for light polarised across c, where the crystal conducts best. That polarisation's ε₁ first rises through zero at 2.21 eV, but with an ε₂ of 25 that is too damped to count as a plasmon. The lowest zero that is sharp, or has little loss, is the plasmon at 11.99 eV.", "Up to 8 eV, the mean ε₂ of the transitions between bands has a local peak of 22 at 4.9 eV. For light polarised across c, the ε₂ of the transitions between bands is already over 1 at 0.3 eV, the lowest energy that is looked at, so no onset is given. A clear window, in which it stays under 1 just above the plasmon, is looked for only where the plasmon lies under 5 eV.", "At 633 nm, depending on the polarisation, it reflects 61% across c and 59% along c, a contrast of 2 points.", "The absorption of a small sphere of it in water has no strong, clear peak between 0.5 and 5 eV, but rises to 25 μm² per μm³ by 5 eV. The sphere's plasmon needs ε₁ near −3.5 and a small ε₂.", "From 2.21 eV to 2.34 eV, ε₁ is negative for one polarisation and positive for another, and that is the widest of several such stretches. But to count as hyperbolic it has to be larger in size than ε₂ in both, and no such range is 0.05 eV wide. Within that stretch it comes nearest at 2.27 eV, where ε is 0.64 + 25i across c and −0.53 + 23i along c."]}, "run_times": {"this_property": ["r²SCAN single point with independent-particle optics (5 atoms, 700 k-points, 175-point k-mesh for the optics, 87 bands, k·p interpolation between the k-points): 24 s on 4 vCPUs (AMD EPYC)."]}}